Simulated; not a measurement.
{"formula": "Ca2AgAu3Sn4", "space_group": "P-4m2", "property": "Bader charges", "method": {"name": "r²SCAN, with Bader's analysis of the density", "program": "our DFT code", "known_error": "In our tests on over 100 crystals, our DFT code's and VASP's mean charges of an element differed by 0.01 e in the median, and by about 0.3 e at most, in perchlorates, where our DFT code's match a calculation with all the electrons."}, "notes": ["Sites are numbered by element in the order of the structure's list, and are given only where an element's atoms differ by 0.05 e or more.", "A Bader charge is not an oxidation state: in a salt it's usually smaller, and in an alloy it also counts how the atoms share the space.", "Our own script averages the atoms' charges, and gives any maximum of the density on a bond between two like atoms of a non-metal or metalloid to those atoms.", "Electrons between the atoms, as in an electride, count as an atom's unless the density has a maximum there.", "The values leave out spin–orbit coupling.", "The remaining notes are on the crystal's structure and ground state.", "r²SCAN puts grey tin, the reference for Sn, about 0.1 eV per atom too far below white tin, the metal (against the real difference in Mehl et al., arXiv:2010.07168). So a metal's formation energy can be about 0.1 eV too high for each Sn atom, as our fit to measured intermetallics also finds, with a wide scatter. That changes its energy above the hull only where elemental Sn is a competing phase."], "values": {"mean_charges_e": {"Ca": 1.47, "Ag": -0.37, "Au": -1.12, "Sn": 0.2}, "charges_of_unlike_sites_e": {"Au1": -0.94, "Au2": -1.2, "Sn1": 0.32, "Sn2": 0.33, "Sn3": 0.07}, "mean_basin_volumes_Å3": {"Ca": 15.9, "Ag": 22.4, "Au": 29.2, "Sn": 25.0}}, "structure": {"cell": {"a": 4.553, "c": 11.668}, "sites": [["Ca", "2g", 0, 0.5, 0.236], ["Ag", "1a", 0, 0, 0], ["Au", "1b", 0.5, 0.5, 0], ["Au", "2g", 0, 0.5, 0.641], ["Sn", "1c", 0.5, 0.5, 0.5], ["Sn", "1d", 0, 0, 0.5], ["Sn", "2g", 0, 0.5, 0.8665]], "relaxed_in": "r²SCAN", "starting_structure": "a calculated one from the Alexandria database"}, "ground_state": {"method": "r²SCAN", "program": "our DFT code", "energy_above_hull_meV_per_atom": 53, "magnetic_order": "none"}, "run_times": {"this_property": ["Our DFT code, r²SCAN single point with Bader charges (10 atoms, 384 k-points): 50 s on 4 vCPUs (AMD EPYC)."]}}